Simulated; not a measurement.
{"formula": "Rb2RuO4", "space_group": "Pnma", "property": "Mössbauer parameters", "of": {"nucleus": "99Ru"}, "method": {"name": "r²SCAN", "program": "dft", "known_error": "In our tests its isomer shifts missed 11 measured ones by 0.06 mm/s on average, of a range of 1.9."}, "notes": ["The parameters are for atoms at rest. Velocities are for the γ ray of 89.4 keV. The coupling is eQVzz, for the excited level's tabulated quadrupole moment Q of +231 mb (Stone, IAEA, INDC(NDS)-0833, 2021).", "The hyperfine field rests on the calculated magnetic order, leaves out its orbital and dipolar parts, which can be as large, and isn't given as a value. In our tests on two oxides, with parallel spins, it was 0.9 and 2.9 times the measured one.", "The isomer shift is against Ru metal, from the density at the nucleus by a straight line that is fitted to the measured shifts of 11 sites. Four of those are complex ions, which we calculated in salts of our own choice. We haven't compared this nucleus's calculated couplings with measured ones.", "The gradients are those of the magnetic state, whose order, uneven filling of the orbitals or slight distortion can give a site a gradient or an asymmetry that the structure's symmetry forbids.", "The gradient at Ru depends on how its open d shell is filled, which spin–orbit coupling, left out here, can change. In our tests on four salts of Fe with nearly degenerate d orbitals, the splittings were mostly 1.6 to 3 times too large.", "The remaining notes are on the crystal's structure and ground state.", "r²SCAN can choose the wrong magnetic order, or give one to a crystal that really has none."], "caution": "The crystal's structure or ground state is in some doubt; see the notes after the results.", "structure": {"cell": {"a": 8.098, "b": 6.219, "c": 11.041}, "sites": [["Rb", "4c", 0.007, 0.25, 0.2045], ["Rb", "4c", 0.342, 0.25, 0.9203], ["Ru", "4c", 0.2811, 0.25, 0.5778], ["O", "4c", 0.1956, 0.25, 0.4291], ["O", "4c", 0.4984, 0.25, 0.5758], ["O", "8d", 0.2024, 0.0182, 0.6513]], "relaxed_in": "r²SCAN", "starting_structure": "a calculated one from the Materials Project"}, "values": {"sites": {"Ru": {"isomer_shift_mm_per_s": 0.46, "quadrupole_coupling_mm_per_s": 0.06, "Vzz_1e21_V_per_m2": 0.77, "asymmetry": 0.19, "Vzz_axis": "at 35° to its shortest bond (to O)", "contact_hyperfine_field_T": null}}}, "ground_state": {"method": "r²SCAN", "program": "dft", "energy_above_hull_meV_per_atom": 0, "magnetic_order": "antiferromagnetic"}, "notes_on_the_results": {"notes": ["At Ru the calculation gives a contact hyperfine field of size 30.5 T.", "By Löwdin's projections, Ru's d orbitals hold 6.01 electrons, and dxy + dx²−y² − (dxz + dyz)/2 − dz² is +0.05, with z along the axis of Vzz. These counts move charge from anions to cations, so they compare only between sites with like neighbours, and to about 0.03 electron. A positive imbalance makes Vzz more positive, but uneven p orbitals, which aren't counted, often outweigh it.", "The remaining notes are on the crystal's structure and ground state.", "Learned potentials relaxed some other structures of this formula and put them higher, and DFT didn't calculate them, so one may still be lower.", "Without a U, the gap in r²SCAN of a compound with moments on an open d shell can be several times too narrow.", "The ground state leaves out spin–orbit coupling, which is strong on Ru, and can change or remove the moments, and with them the order and any gap."]}, "run_times": {"this_property": ["r²SCAN single point with electric field gradients (56 atoms, 48 k-points, spin-polarised): 63 s on 16 vCPUs (AMD EPYC).", "r²SCAN single point (56 atoms, 48 k-points, spin-polarised): 1.7 min on 16 vCPUs (AMD EPYC).", "Together these used 45 vCPU-minutes."]}}